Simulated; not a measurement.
{"formula": "Y2IrO6", "space_group": "P2_1/c", "property": "phonon spectrum", "method": {"name": "harmonic phonons by finite displacements in r²SCAN", "program": "The DFT code for the forces and phonopy 4.13 for the interpolation, with our own scripts for the force constants and sums", "known_error": "In our tests of r²SCAN on magnetic insulators, mostly with a U, the highest optical frequency at Γ, without any longitudinal shift, was typically 1% from the measured one and at worst 35% (17 crystals), and the entropy, which lacks the spins' part, up to 22% too low (4)."}, "notes": ["The force constants are from frozen waves at 8 distinct wavevectors, on a superlattice that is at least 10 Å across.", "The LO–TO splitting is from Born charges and ε∞ found by perturbation theory with PBEsol+U, on the crystal as relaxed in PBEsol+U, with a U of 2.5 eV on Ir, so the longitudinal modes and the highest frequency are less sure than the rest.", "The sums over the modes are given whether or not the crystal survives to each temperature, and leave out anharmonicity, thermal expansion and the spins' part.", "An instability between the calculated wavevectors could be missed, as could a weak one to a uniform strain.", "The Debye temperature is that of a Debye spectrum with the same mean frequency, and can lie far from the usual one, which rests on the sound waves.", "The dispersion's lines are in the reciprocal axes of the conventional cell, and run from Γ up to the wave that doubles the primitive cell. A point with * is interpolated, which is least sure for the lowest branches, and can make a real mode imaginary. At ζ = 0 the longitudinal modes have their shift for that direction.", "Wavevectors q are in the reciprocal axes of the conventional cell.", "The values leave out spin–orbit coupling.", "The remaining notes are on the crystal's structure and ground state.", "The magnetic orders were compared without spin–orbit coupling, which is strong on Ir, and can change which is lowest.", "r²SCAN can choose the wrong magnetic order, or give one to a crystal that really has none."], "caution": "The crystal's structure or ground state is in some doubt; see the notes after the results.", "values": {"has_imaginary_modes": false, "highest_frequency_cm-1": 719, "optical_frequencies_at_gamma_cm-1": [77, 93, 103, 105, 124, 137, 139, 146, 161, 165, 179, 186, 189, 201, 207, 224, 249, 274, 279, 283, 288, 297, 312, 323, 327, 337, 350, 369, 371, 379, 397, 398, 432, 435, 440, 457, 469, 519, 527, 571, 581, 586, 597, 599, 611, 617, 618, 627, 678, 694, 719], "frequencies_at_zone_boundary_cm-1": {"q = (0, 1/2, 1/2)": [49, 49, 69, 69, 112, 112, 114, 114, 150, 150, 158, 158, 173, 173, 179, 179, 191, 191, 226, 226, 274, 274, 295, 295, 307, 307, 312, 312, 366, 366, 377, 377, 387, 387, 409, 409, 434, 434, 494, 494, 510, 510, 581, 581, 596, 596, 605, 605, 624, 624, 689, 689, 707, 707], "q = (0, 0, 1/2)": [51, 51, 57, 57, 81, 81, 129, 129, 136, 136, 158, 158, 165, 165, 188, 188, 214, 214, 237, 237, 269, 269, 280, 280, 311, 311, 328, 328, 347, 347, 376, 376, 393, 393, 434, 434, 444, 444, 462, 462, 522, 522, 578, 578, 596, 596, 610, 610, 612, 612, 683, 683, 710, 710], "q = (1/2, 0, 1/2)": [64, 64, 78, 78, 94, 94, 118, 118, 128, 128, 158, 158, 168, 168, 170, 170, 202, 202, 242, 242, 260, 260, 283, 283, 307, 307, 336, 336, 342, 342, 381, 381, 397, 397, 422, 422, 449, 449, 462, 462, 513, 513, 580, 580, 591, 591, 614, 614, 643, 643, 677, 677, 708, 708], "q = (0, 1/2, 0)": [65, 65, 72, 72, 110, 110, 126, 126, 145, 145, 150, 150, 160, 160, 182, 182, 186, 186, 229, 229, 268, 268, 301, 301, 316, 316, 318, 318, 361, 361, 374, 374, 384, 384, 413, 413, 434, 434, 490, 490, 515, 515, 577, 577, 598, 598, 612, 612, 646, 646, 676, 676, 706, 706], "q = (1/2, 0, 0)": [68, 71, 82, 83, 96, 96, 102, 122, 129, 141, 148, 158, 163, 168, 173, 178, 200, 212, 219, 235, 260, 262, 283, 285, 294, 319, 327, 328, 351, 352, 369, 393, 397, 403, 418, 427, 436, 457, 462, 477, 501, 526, 568, 588, 589, 589, 612, 612, 618, 637, 675, 697, 705, 709], "q = (1/2, 1/2, 0)": [75, 75, 80, 80, 101, 101, 115, 115, 127, 127, 141, 141, 163, 163, 173, 173, 185, 185, 234, 234, 267, 267, 287, 287, 317, 317, 333, 333, 359, 359, 383, 383, 402, 402, 417, 417, 430, 430, 493, 493, 499, 499, 581, 581, 592, 592, 627, 627, 655, 655, 657, 657, 707, 707], "q = (1/2, 1/2, 1/2)": [77, 77, 84, 84, 96, 96, 122, 122, 123, 123, 141, 141, 153, 153, 173, 173, 196, 196, 231, 231, 278, 278, 291, 291, 308, 308, 322, 322, 364, 364, 379, 379, 405, 405, 418, 418, 427, 427, 495, 495, 498, 498, 588, 588, 604, 604, 619, 619, 626, 626, 678, 678, 706, 706]}, "dispersion_cm-1": {"(ζ, 0, 0)": {"ζ = 0": [0, 0, 0, 77, 93, 103, 105, 124, 137, 139, 146, 161, 165, 186, 189, 190, 207, 211, 224, 249, 274, 279, 283, 288, 297, 323, 324, 331, 349, 350, 369, 373, 379, 398, 432, 435, 440, 457, 459, 469, 520, 527, 571, 581, 596, 597, 611, 617, 618, 622, 665, 678, 694, 719], "ζ = 1/4*": [41, 50, 68, 79, 82, 101, 103, 118, 139, 143, 156, 160, 161, 171, 171, 188, 201, 204, 237, 239, 264, 267, 273, 291, 296, 325, 337, 338, 346, 349, 366, 383, 390, 396, 419, 430, 448, 454, 461, 470, 511, 522, 568, 588, 592, 600, 601, 609, 625, 643, 668, 678, 700, 716], "ζ = 1/2": [68, 71, 82, 83, 96, 96, 102, 122, 129, 141, 148, 158, 163, 168, 173, 178, 200, 212, 219, 235, 260, 262, 283, 285, 294, 319, 327, 328, 351, 352, 369, 393, 397, 403, 418, 427, 436, 457, 462, 477, 501, 526, 568, 588, 589, 589, 612, 612, 618, 637, 675, 697, 705, 709]}, "(0, ζ, 0)": {"ζ = 0": [0, 0, 0, 77, 93, 103, 105, 124, 137, 139, 146, 161, 165, 179, 189, 189, 201, 220, 224, 249, 274, 279, 283, 297, 301, 312, 323, 327, 337, 356, 371, 375, 379, 397, 398, 432, 437, 440, 469, 500, 519, 527, 571, 586, 597, 599, 611, 615, 617, 627, 652, 690, 694, 719], "ζ = 1/4*": [40, 43, 72, 79, 96, 98, 116, 118, 140, 143, 149, 158, 159, 176, 181, 189, 196, 202, 226, 244, 267, 272, 296, 299, 307, 308, 323, 324, 352, 358, 368, 376, 381, 393, 402, 423, 436, 438, 477, 505, 507, 524, 572, 584, 598, 598, 611, 614, 622, 653, 657, 681, 698, 717], "ζ = 1/2": [65, 65, 72, 72, 110, 110, 126, 126, 145, 145, 150, 150, 160, 160, 182, 182, 186, 186, 229, 229, 268, 268, 301, 301, 316, 316, 318, 318, 361, 361, 374, 374, 384, 384, 413, 413, 434, 434, 490, 490, 515, 515, 577, 577, 598, 598, 612, 612, 646, 646, 676, 676, 706, 706]}, "(0, 0, ζ)": {"ζ = 0": [0, 0, 0, 77, 93, 103, 105, 124, 137, 139, 146, 161, 177, 179, 186, 189, 207, 220, 224, 249, 274, 279, 283, 288, 297, 316, 323, 331, 344, 350, 369, 377, 379, 398, 432, 435, 435, 440, 457, 469, 521, 527, 571, 581, 591, 597, 608, 611, 617, 618, 667, 678, 694, 719], "ζ = 1/4*": [26, 32, 36, 71, 84, 97, 113, 131, 134, 143, 151, 153, 174, 176, 183, 191, 209, 218, 228, 247, 268, 276, 281, 288, 296, 322, 325, 326, 344, 349, 372, 377, 385, 397, 431, 437, 440, 441, 458, 467, 521, 526, 574, 581, 592, 603, 605, 609, 613, 618, 673, 684, 699, 717], "ζ = 1/2": [51, 51, 57, 57, 81, 81, 129, 129, 136, 136, 158, 158, 165, 165, 188, 188, 214, 214, 237, 237, 269, 269, 280, 280, 311, 311, 328, 328, 347, 347, 376, 376, 393, 393, 434, 434, 444, 444, 462, 462, 522, 522, 578, 578, 596, 596, 610, 610, 612, 612, 683, 683, 710, 710]}}, "density_of_states": {"bin_width_cm-1": 40, "percent_of_modes": [0, 5, 8, 9, 9, 4, 5, 8, 6, 8, 7, 2, 5, 1, 7, 7, 4, 5]}, "mean_frequency_cm-1": 348, "mean_frequency_by_element_cm-1": {"Y": 168, "Ir": 196, "O": 433}, "debye_temperature_of_the_mean_frequency_K": 667, "widest_gap_cm-1": 39, "branch_groups": [{"branches": 20, "range_cm-1": [0, 250], "kinetic_energy_percent": {"Y": 54, "Ir": 23, "O": 23}}, {"branches": 22, "range_cm-1": [258, 527], "kinetic_energy_percent": {"O": 91}}, {"branches": 12, "range_cm-1": [566, 719], "kinetic_energy_percent": {"O": 95}}], "zero_point_energy_meV_per_atom": 64.7, "vibrational_free_energy_meV_per_atom": {"50 K": 64, "100 K": 63, "200 K": 53, "298 K": 35, "600 K": -54, "1000 K": -228}, "vibrational_entropy_J_per_K_mol_atoms": {"50 K": 1.6, "100 K": 5.4, "200 K": 13.5, "298 K": 20.4, "600 K": 35.5, "1000 K": 47.7}, "isochoric_heat_capacity_J_per_K_mol_atoms": {"50 K": 3.3, "100 K": 8.2, "200 K": 15.3, "298 K": 19.2, "600 K": 23.2, "1000 K": 24.3}, "isochoric_specific_heat_at_298_K_J_per_g_K": 0.372, "mean_on_site_force_constant_N_per_m": {"Y": 187, "Ir": 762, "O": 203}, "rms_displacement_along_one_axis_at_298_K_Å": {"Y": 0.082, "Ir": 0.07, "O": 0.091}, "rms_displacement_along_one_axis_at_0_K_Å": {"Y": 0.038, "Ir": 0.028, "O": 0.056}, "rms_displacement_by_axis_at_298_K_Å": {"Y": {"a": 0.079, "b": 0.072, "c": 0.088}, "Ir": {"a": 0.067, "b": 0.068, "c": 0.07}, "O": {"a": 0.088, "b": 0.086, "c": 0.092}}}, "structure": {"cell": {"a": 5.304, "b": 5.824, "c": 8.869, "beta": 121.13}, "sites": [["Y", "4e", 0.2963, 0.0884, 0.7573], ["Ir", "2a", 0, 0, 0], ["O", "4e", 0.0809, 0.0678, 0.2321], ["O", "4e", 0.2326, 0.7229, 0.0841], ["O", "4e", 0.3506, 0.1664, 0.0524]], "relaxed_in": "r²SCAN", "starting_structure": "a calculated one from the Alexandria database"}, "ground_state": {"method": "r²SCAN", "program": "dft", "energy_above_hull_meV_per_atom": 38, "magnetic_order": "antiferromagnetic"}, "notes_on_the_results": {"notes": ["The optical frequencies at Γ are without the shift of the longitudinal modes, which takes none above the highest.", "The zone's boundary is listed only where a wave doubles the cell. The softest mode there has 44% of its kinetic energy on Ir, 39% on Y and 18% on O.", "The forces are those of its calculated antiferromagnetic order at 0 K.", "The remaining notes are on the crystal's structure and ground state.", "Without a U, the gap in r²SCAN of a compound with moments on an open d shell can be several times too narrow."]}, "run_times": {"this_property": ["r²SCAN single point, 132 runs (spin-polarised): from 36 s (18 atoms, 256 k-points) to 3.3 min (36 atoms, 128 k-points) on 16 vCPUs (AMD EPYC), summing to 3.6 h.", "PBEsol+U single point, 7 runs (18 atoms, spin-polarised): from 7 s (24 k-points, light settings) to 21 s (40 k-points) on 4 vCPUs (AMD EPYC), summing to 83 s.", "PBEsol+U single point, 2 runs (18 atoms, spin-polarised): 24 s (192 k-points) and 25 s (168 k-points) on 16 vCPUs (AMD EPYC).", "PBEsol+U relaxation (18 atoms, 90 k-points, spin-polarised, 8 steps): 25 s on 16 vCPUs (AMD EPYC).", "PBEsol+U search for the lowest filling of the orbitals (18 atoms, 12 k-points, spin-polarised, light settings): 7 s on 4 vCPUs (AMD EPYC).", "PBEsol+U single point with band energies, 3 runs (18 atoms, 168 k-points, spin-polarised): from 18 s (bands at 44 k-points) to 36 s (bands at 276 k-points) on 16 vCPUs (AMD EPYC), summing to 72 s.", "PBEsol+U DFPT permittivity and Born charges with their ground state (18 atoms, 168 k-points, 384-point k-mesh for the field's response in a reduced basis, spin-polarised): 6.4 min on 32 vCPUs (AMD EPYC).", "phonopy, phonon spectrum and thermal properties from given force constants (18 atoms): 6 s on 4 vCPUs (AMD EPYC).", "phonopy, phonon density of states from given force constants (18 atoms): 3 s on 4 vCPUs (AMD EPYC).", "phonopy, phonon dispersion from given force constants (18 atoms): 2 s on 4 vCPUs (AMD EPYC).", "Together these used 62 vCPU-hours."]}}